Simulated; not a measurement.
{"formula": "Ta2CS2", "space_group": "R-3m", "property": "plasma frequency and Fermi velocity", "method": {"name": "r²SCAN+rVV10", "program": "The DFT code and BoltzTraP2 26.3.1", "known_error": "In our tests on 28 metals, its plasma frequencies missed the measured ones by 13% in the median and were mostly too high, most of all in the magnets Fe and FeSn, at 1.7 and 2.6 times the measured."}, "notes": ["BoltzTraP2 interpolated the bands from 1835 irreducible k-points. The sums over the Fermi surface are at 300 K, without spin–orbit coupling. The plasma frequency is Drude's, unscreened. All electrons are taken to have one mean free path λ, which isn't calculated. Correlations that make electrons heavier are left out.", "The remaining notes are on the crystal's structure and ground state.", "A real form can lie above another if it is made at high pressure or temperature. DFT can also misrank two forms, as r²SCAN puts rutile above anatase, and hcp Co above bcc."], "caution": "The crystal's structure or ground state is in some doubt; see the notes after the results.", "values": {"plasma_frequency_eV": 4.18, "rms_fermi_velocity_1e5_m_per_s": 6.15, "resistivity_times_mean_free_path_1e-16_ohm_m2": 19.0, "lowest_plasma_frequency_eV": 1.55, "highest_plasma_frequency_eV": 4.99, "resistivity_times_mean_free_path_along_best_axis_1e-16_ohm_m2": 13.3, "resistivity_times_mean_free_path_along_worst_axis_1e-16_ohm_m2": 127}, "structure": {"cell": {"a": 3.277, "c": 25.807}, "sites": [["Ta", "6c", 0, 0, 0.3791], ["C", "3a", 0, 0, 0], ["S", "6c", 0, 0, 0.2255]], "relaxed_in": "r²SCAN+rVV10", "starting_structure": "a calculated one from the Alexandria database"}, "ground_state": {"method": "r²SCAN+rVV10", "program": "dft", "energy_above_hull_meV_per_atom": 16, "magnetic_order": "none"}, "notes_on_the_results": {"notes": ["The plasma frequency is 4.99 eV in the ab plane and 1.55 along c, with a root mean square of 4.18. On their own k-mesh, these sums have 0.28 states per eV and atom at the Fermi level.", "The resistivity times λ is 13.3 × 10⁻¹⁶ Ω m² in the ab plane and 127 along c, with a harmonic mean of 19.0.", "The remaining notes are on the crystal's structure and ground state.", "The crystal's relaxation moved far from the starting structure.", "The crystal's relaxation began in space group C2/m with 5 atoms in the primitive cell, and ended within 0.03 Å of the higher symmetry of space group R-3m.", "The crystal lies 16 meV per atom above another structure of this formula, one from our own calculations in space group P3m1."]}, "run_times": {"this_property": ["r²SCAN+rVV10 single point with band energies, 5 runs (5 atoms, 576 k-points): from 7 s (bands at 320 k-points) to 13 s (bands at 1,835 k-points) on 16 vCPUs, summing to 46 s.", "BoltzTraP2, band interpolation and Boltzmann transport, 3 runs (5 atoms, 3 bands): from 6 s (257 irreducible k-points) to 15 s (1,835 irreducible k-points) on 4 vCPUs (Intel Xeon), summing to 27 s.", "Together these used 14 vCPU-minutes."]}}